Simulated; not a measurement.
{"formula": "CrV2Cl6", "space_group": "P-1", "property": "effective masses", "method": {"name": "r²SCAN+U+rVV10 without spin–orbit coupling or phonons, as the bare bands' conductivity masses, averaged over each edge's carriers at 300 K", "program": "The DFT code and BoltzTraP2 26.3.1"}, "notes": ["A carrier's mass is the harmonic mean over directions.", "The distance to the next band is the least at one k-point, among the states within 0.1 eV of the edge.", "The moments are held in their order, which a real crystal may have lost at 300 K. Another order, even of nearly the same energy, can halve or double a heavy mass.", "Values are capped at 50 mₑ. A heavier mass is only rough, and the interpolation's noise can make it far too light.", "These masses can depend strongly on the U, and with the same U two codes differed by a quarter in one of our tests. Real carriers in such a crystal may hop as small polarons, which are left out.", "The remaining notes are on the crystal's structure and ground state.", "In our tests on five chlorides and bromides, the gap in r²SCAN with a U was up to 1.5 eV too narrow.", "r²SCAN+U+rVV10 can choose the wrong magnetic order, or give one to a crystal that really has none.", "With a U, an order of the d orbitals can distort a crystal far more than it really does."], "caution": "Some of these results are doubtful; see the notes after them.", "structure": {"cell": {"a": 3.603, "b": 6.855, "c": 8.444, "alpha": 75.92, "beta": 89.43, "gamma": 76.71}, "sites": [["Cr", "1a", 0, 0, 0], ["V", "2i", 0.3081, 0.3364, 0.6679], ["Cl", "2i", 0.0718, 0.9309, 0.3004], ["Cl", "2i", 0.3083, 0.3967, 0.3646], ["Cl", "2i", 0.3165, 0.2755, 0.9692]], "relaxed_in": "r²SCAN+U+rVV10 (U = 1 eV on Cr and 1 eV on V)", "starting_structure": "a calculated one from the Alexandria database"}, "values": {"electron_mass_mₑ": 16, "electron_masses_by_direction_mₑ": {"at 30° from [11−1]": 8.1, "at 26° from [1−11]": 21, "at 4° from [011]": "over 50"}, "electron_mass_within_layers_mₑ": 12, "electron_density_of_states_mass_mₑ": 11, "effective_density_of_conduction_states_at_300_K_per_cm3": 8.6e+20, "distance_to_the_next_conduction_band_of_its_spin_eV": 1.31, "hole_mass_mₑ": 5.1, "hole_masses_by_direction_mₑ": {"at 26° from [1−10]": 1.8, "at 10° from [110]": "over 50", "at 2° from the normal to the ab plane": "over 50"}, "hole_mass_within_layers_mₑ": 5.7, "hole_density_of_states_mass_mₑ": 9.3, "effective_density_of_valence_states_at_300_K_per_cm3": 7.2e+20, "distance_to_the_next_valence_band_of_its_spin_eV": 0.27}, "ground_state": {"method": "r²SCAN+U+rVV10", "program": "dft", "energy_above_hull_meV_per_atom": 6, "magnetic_order": "antiferromagnetic"}, "notes_on_the_results": {"notes": ["Electrons: 8.09 mₑ at 30° from [11−1], 20.9 at 26° from [1−11] and 51 at 4° from [011], with a harmonic mean of 15.7. Within the layers the mass runs from 8.14 mₑ at 30° from [11−1] to 21.9 at 18° from [1−11], with a harmonic mean of 11.9. Their density-of-states mass, with all bands and valleys, is 10.5 mₑ. At the edge's own wavevector, the next band of its spin lies 1.38 eV higher. Among the states within 0.1 eV of the edge, that vertical distance falls to about 1.31 eV.", "Holes: 1.77 mₑ at 26° from [1−10], 52 at 10° from [110] and 200 at 2° from the normal to the ab plane, with a harmonic mean of 5.08. Within the layers the mass runs from 2.94 mₑ at 21° from the normal to the bc plane to 88 along [11−1], with a harmonic mean of 5.70, or 5.56 with the heavier counted as 50. Their density-of-states mass, with all bands and valleys, is 9.34 mₑ. At the edge's own wavevector, the next band of its spin lies 0.38 eV lower. Among the states within 0.1 eV of the edge, that vertical distance falls to about 0.27 eV.", "The gap of these bands, 1.53 eV, is well under HSE06's, 3.17, but HSE06 can overstate the gaps of such compounds, so either may be the nearer.", "The magnetic cell is twice as large as the crystal's primitive cell. That folds the bands, so the next band can be the same one, brought from another wavevector.", "The remaining notes are on the crystal's structure and ground state.", "The crystal's relaxation began in space group C2/m with 9 atoms in the primitive cell, and didn't keep that symmetry."], "on_the_method": {"known_error": "We have no test on magnets or on bands as narrow as its electrons' and holes', whose masses depend strongly on the functional and the U, and whose real carriers often hop as small polarons."}}, "run_times": {"this_property": ["r²SCAN+U+rVV10 single point with band energies, 5 runs (18 atoms, 144 k-points, spin-polarised): from 46 s (bands at 74 k-points) to 2.2 min (bands at 270 k-points) on 16 vCPUs (Intel Xeon), summing to 7.6 min.", "BoltzTraP2, band interpolation and Boltzmann transport (18 atoms, 10 bands, 605 irreducible k-points): 8 s on 4 vCPUs (AMD EPYC).", "Together these used 2.0 vCPU-hours."]}}